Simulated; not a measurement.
{"formula": "EuCd2P2", "space_group": "P-3m1", "property": "vacancy", "of": {"defect": "Eu vacancy", "charge": 0}, "method": {"name": "r²SCAN supercell, relaxed in a fixed cell", "program": "dft", "known_error": "In 25 pure metals the vacancy's energy was 0.3 eV from the measured one on average and up to 1.1 eV off; no alloy or metallic compound was checked, and of magnetic compounds only two oxides, whose O vacancies were 0.3 and 0.9 eV too high."}, "notes": ["The remaining notes are on the crystal's structure and ground state.", "r²SCAN can make the volume of a compound of divalent Eu 5% too small.", "r²SCAN can choose the wrong magnetic order in a metal."], "caution": "The crystal's structure or ground state is in some doubt; see the notes after the results.", "values": {"formation_energy_with_its_atom_put_in_its_element_eV": null, "element_as": null, "change_of_net_moment_muB": null}, "structure": {"cell": {"a": 4.335, "c": 7.112}, "sites": [["Eu", "1a", 0, 0, 0], ["Cd", "2d", "1/3", "2/3", 0.3618], ["P", "2d", "1/3", "2/3", 0.7532]], "relaxed_in": "r²SCAN", "starting_structure": "a calculated one from the Materials Project"}, "ground_state": {"method": "r²SCAN", "program": "dft", "energy_above_hull_meV_per_atom": 0, "magnetic_order": "ferromagnetic", "kind_of_order_is_decided_in_this_method": false}, "notes_on_the_results": {"notes": ["Its energy isn't settled. It seems to shift the Fermi level of so small a supercell, which can make its energy far too high. In a supercell of 50 atoms that repeats every 10.3 Å, the calculation gave 3.20 eV for the vacancy, against distorted bcc Eu (space group Cmme, antiferromagnetic in r²SCAN). The cell's net moment changed by −9.00 μB. A lone vacancy's energy in this crystal may be very different, so nothing here counts as a value. A learned potential (PET-OMat) gave DFT its first guess.", "The remaining notes are on the crystal's structure and ground state.", "The magnetic order is undecided, since the lowest states are too close to rank with confidence.", "r²SCAN puts europium's filled 4f states too high, which often closes a gap, and then makes its magnetic order unreliable. In that functional the crystal's electrons nearly fill whole bands, so the real one may well be a semiconductor."]}, "run_times": {"this_property": ["The learned potential PET-OMat, relaxations of a supercell with a vacancy (49 atoms, 1 defect position): 32 s on 16 vCPUs (AMD EPYC).", "r²SCAN relaxation in a fixed cell, 2 runs (18 k-points, spin-polarised, 4 steps): 93 s (50 atoms) and 96 s (49 atoms) on 16 vCPUs (Intel Xeon).", "r²SCAN single point, 3 runs (spin-polarised): from 1.7 min (49 atoms, 18 k-points) to 9.0 min (49 atoms, 150 k-points) on 16 vCPUs (Intel Xeon), summing to 14 min.", "r²SCAN single point (5 atoms, 180 k-points, spin-polarised): 25 s on 4 vCPUs (Intel Xeon).", "Together these used 4.7 vCPU-hours.", "Its runs, timed or not, include those on the perfect crystal, but not any shared ones behind its element's energy."]}}